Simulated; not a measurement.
{"formula": "ZrPd6Al", "space_group": "P4/mmm", "property": "orbital make-up of the electronic states", "method": {"name": "r²SCAN, with Löwdin's projections of the states", "program": "our DFT code", "known_error": "In our tests on 61 crystals, our DFT code and VASP agreed within 0.05 eV on a centre and 1 point on a share nine times in ten, but another choice of orbitals often changes a share by 10 to 60% of itself, and typically moves a centre by 0.1 eV, or by 0.3 for an early metal's d and 0.7 for a metal's p."}, "notes": ["Our DFT code projects the states on free atoms' orbitals, made orthogonal by Löwdin's method, and our own script averages over energy, so counts and shares are approximate.", "A shell's centre is the mean energy of the middle 80% of its filled states, over all its element's atoms, and its marks are the means around their 10% and 90% points. Its count includes its share of the bonds, so a formally empty shell has one too.", "Energies are from the Fermi level, and states are counted down to −12 eV, or −17 for Zr 4d and Al 3p. A shell may have gaps between its marks, so its centre is a mean and needn't be a level. Weight in a distant band can pull a mark far out, and the centre too.", "Densities of states are of both spins, and are converged to about 5%, except beside narrow peaks and in dips. Those at the Fermi level are averaged over about 0.1 eV, so beside a steep edge they take in its tail.", "The rest of the states lies in shells that aren't named, such as most elements' outer s, or in no orbital, as between the atoms. Most metals' empty p shells aren't projected on, so their neighbours' counts and shares take in part of that weight."], "values": {"filled_shells": {"Zr 4d": {"electrons_per_atom": 2.8, "centre_eV": -3.03, "lower_mark_eV": -5.1, "upper_mark_eV": -0.7}, "Pd 4d": {"electrons_per_atom": 9.3, "centre_eV": -2.94, "lower_mark_eV": -4.8, "upper_mark_eV": -1.0}, "Al 3p": {"electrons_per_atom": 1.9, "centre_eV": -3.99, "lower_mark_eV": -5.7, "upper_mark_eV": -1.2}}, "states_at_the_fermi_level_per_eV_per_atom": 0.28, "mean_states_per_eV_per_atom_in_ranges_from_the_fermi_level": {"−1.5 to 0 eV": 0.98, "−0.3 to 0 eV": 0.56, "0 to 0.3 eV": 0.16, "0 to 1.5 eV": 0.25}, "shares_at_the_fermi_level_percent": {"Pd 4d": 64, "Zr 4d": 10, "Al 3p": 5, "the rest": 21}, "states_at_the_fermi_level_per_eV_per_atom_of_its_element": {"Zr 4d": 0.23, "Pd 4d": 0.24, "Al 3p": 0.11}}, "structure": {"cell": {"a": 3.963, "c": 7.77}, "sites": [["Zr", "1a", 0, 0, 0], ["Pd", "1c", 0.5, 0.5, 0], ["Pd", "1d", 0.5, 0.5, 0.5], ["Pd", "4i", 0, 0.5, 0.258], ["Al", "1b", 0, 0, 0.5]], "relaxed_in": "r²SCAN", "starting_structure": "a calculated one from the Alexandria database"}, "ground_state": {"method": "r²SCAN", "program": "our DFT code", "energy_above_hull_meV_per_atom": 0, "magnetic_order": "none"}, "notes_on_the_results": {"notes": ["Within 1.5 eV of the Fermi level the density of states, per eV and atom and averaged over about 0.1 eV, is highest (1.51) at −1.40 eV. Within 1.5 eV of the Fermi level it is lowest (0.10) at +0.35 eV."]}, "run_times": {"this_property": ["Our DFT code, r²SCAN single point with density of states (8 atoms, 405 k-points, 2,601-point k-mesh for the density of states): 15 s on 16 vCPUs (AMD EPYC)."]}}